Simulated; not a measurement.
{"material": "amorphous C₆₇B₂₈Si₅ at 2.778 g/cm³", "nominal_atomic_percent": {"B": 28.0, "C": 67.0, "Si": 5.0}, "how_its_cells_were_made": "Learned potentials (NEPs) cooled 6 melts of about 100 atoms (starting temperature 4200 to 4600 K) at 9.3 to 39 K/ps, at the stated density. Of several coolings of each, the amorphous one of lowest energy was annealed by the learned potential PET-MAD. The amorphous ones were 5 from NEP89. VASP, in r²SCAN+rVV10 without spin, then relaxed each glass's atoms at 0 K. Springs hindered gas molecules from forming while it was hot. The density is an input. So fast a quench leaves far more dangling bonds than a real film has, and the composition may really crystallise or unmix.", "remarks": ["Some of these results are doubtful; see the notes after them."], "cell": "Number 3 of 5. One cell's values scatter about the glass's.", "atoms_in_the_cell": {"B": 28, "C": 67, "Si": 5}, "structure": {"method": "A learned potential's quench, last relaxed in r²SCAN+rVV10 by our DFT code.", "cubic_cell_side_angstrom": 9.069, "positions_angstrom": {"B": [[6.97, 2.44, 6.14], [0.15, 8.7, 1.88], [6.78, 3.87, 3.7], [7.82, 3.95, 1.29], [6.52, 6.03, 4.91], [8.49, 4.11, 7.92], [8.27, 6.5, 8.46], [4.6, 7.59, 8.04], [0.79, 6.17, 6.6], [3.93, 6.01, 0.4], [8.85, 8.11, 4.93], [4.43, 3.67, 6.65], [1.77, 0.44, 1.61], [8.12, 0.25, 7.01], [3.28, 2.78, 8.96], [7.42, 8.04, 7.56], [2.55, 7.39, 6.17], [8.05, 7.48, 2.92], [5.44, 2.63, 2.07], [2.78, 2.77, 5.13], [2.61, 1.1, 6.99], [4.52, 6.18, 2.75], [3.39, 0.36, 3.79], [4.73, 6.28, 6.74], [4.4, 8.14, 1.63], [4.13, 0.91, 0.22], [8.05, 1.89, 8.51], [5.73, 1.0, 3.37]], "C": [[0.41, 2.27, 5.98], [4.18, 6.7, 4.25], [0.02, 1.3, 1.82], [4.73, 8.88, 3.03], [6.41, 6.05, 1.13], [5.86, 6.09, 7.79], [5.47, 6.0, 0.06], [2.77, 1.25, 8.62], [2.13, 8.48, 3.93], [1.3, 4.83, 6.25], [7.51, 3.53, 8.9], [4.89, 2.35, 3.65], [7.6, 3.03, 4.82], [7.72, 5.88, 6.0], [5.58, 2.56, 6.85], [1.48, 5.5, 8.86], [1.86, 3.77, 7.18], [0.71, 6.57, 8.1], [1.85, 3.61, 4.12], [1.85, 8.84, 6.32], [4.89, 5.78, 5.25], [5.09, 7.79, 3.97], [4.64, 2.37, 0.75], [1.95, 4.44, 1.95], [6.0, 5.79, 2.43], [1.85, 2.45, 6.44], [7.57, 8.42, 4.1], [1.26, 5.6, 1.3], [7.24, 6.46, 7.35], [0.27, 1.7, 0.33], [1.06, 9.06, 4.95], [8.73, 5.41, 1.67], [1.37, 2.31, 3.7], [1.56, 8.2, 2.48], [1.44, 0.66, 0.09], [2.68, 7.07, 4.52], [4.59, 4.28, 5.21], [0.91, 4.05, 8.41], [0.43, 5.77, 4.19], [8.25, 1.71, 6.84], [8.98, 6.65, 5.41], [8.43, 5.93, 3.09], [7.87, 6.41, 0.86], [7.19, 0.75, 3.7], [3.38, 6.68, 7.42], [3.52, 6.77, 1.69], [1.99, 6.75, 2.17], [8.82, 3.59, 5.46], [6.34, 7.67, 4.63], [3.24, 4.01, 7.82], [8.49, 4.62, 6.49], [5.32, 3.56, 4.21], [7.92, 1.81, 2.66], [7.98, 7.91, 1.39], [3.76, 1.71, 4.44], [8.16, 1.8, 4.11], [1.72, 3.12, 1.48], [1.87, 6.09, 3.61], [0.99, 3.01, 0.35], [1.5, 1.91, 2.34], [0.52, 1.49, 4.66], [2.3, 4.67, 3.23], [6.98, 5.48, 3.49], [0.83, 4.41, 4.88], [2.98, 5.46, 8.4], [4.96, 8.65, 0.21], [7.01, 3.05, 2.31]], "Si": [[6.87, 8.99, 0.2], [4.46, 1.17, 6.19], [6.0, 2.62, 8.62], [5.82, 8.38, 6.35], [0.97, 8.39, 7.9]]}}, "density": {"method": "It's an input.", "g_per_cm3": 2.78}, "pressure": {"method": "The static pressure at that density, in r²SCAN+rVV10 by our DFT code.", "known_error": "It was within 1.5 GPa of VASP's in 19 films. It depends on the quench, and isn't a prediction of a deposited film's stress.", "gpa": 2.3}, "thermal_conductivity": {"method": "Calculated by the harmonic theory of Allen and Feldman, in r²SCAN+rVV10 without spin, by our plane-wave PAW DFT code. That relaxed the cell's atoms again at its volume, to 0.003 eV/Å, and found its force constants by perturbation theory, at 500 eV and the k-point (¼, ¼, ¼). They were interpolated to 4×4×4 wavevectors, with the long-ranged forces of the Born charges. A mode's diffusivity sums its couplings to the others by the heat flux, and we gave that sum's delta function a Gaussian's standard deviation of 2.5 meV, which is four spacings of the lower half of the modes. The modes have Bose–Einstein statistics, and the structure is frozen at every temperature. Anharmonicity, the long free paths of sound waves, any electrons' heat and a film's interfaces are left out.", "known_error": "It failed its check, and can read far too low. For 17 films of silicon nitride, silicon and carbon at room temperature, it gave a median 0.7 of the measured value, and 0.4 to 1.0 for eight in ten. It told them apart no better than one constant does. Hydrogenated silicon came out at a third of the measured value, and a bulk diamond-like carbon at under a tenth. Three carbon films read 0.8 to 1.5 at room temperature, and 0.4 to 0.9 at 100 K.", "cautions": ["Some of these results are doubtful; see the notes after them."], "at_300_k_w_per_m_k": 1.78, "along_x_y_and_z_at_300_k_w_per_m_k": [1.67, 1.7, 1.98], "by_temperature_w_per_m_k": {"100 K": 0.418, "150 K": 0.785, "200 K": 1.16, "250 K": 1.5, "300 K": 1.78, "400 K": 2.2, "500 K": 2.47, "600 K": 2.65}, "notes_on_the_results": {"cautions": ["In this cell, halving or doubling the Gaussian changes the value at 100 K by 29%."]}}, "dielectric_response": {"method": "Perturbation theory in r²SCAN+rVV10 by our DFT code, on a shifted 2×2×2 mesh, with the ions' part from the harmonic modes at Γ. One soft mode can dominate that part in a cell.", "known_error": "These weren't checked against measurements, and defect levels in a quenched cell's gap can inflate them. In 16 cells the electronic constant was a median 7% above that of a method in VASP, and the static one 11%.", "electronic_dielectric_constant": 13.0, "static_dielectric_constant": 16.9, "mean_born_charges_e": {"B": 1.32, "C": -0.7, "Si": 2.03}}, "notes_on_the_results": {"remarks": ["1 of the 6 melts ended with crystallites or stacked layers, and is left out."]}, "run_times": ["r²SCAN+rVV10 relaxation, perturbation theory with a field and Allen–Feldman sums in our DFT code (100 atoms): 403 s on 16 vCPUs (AMD EPYC)."]}